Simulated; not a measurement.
{"formula": "La3Zn", "space_group": "P4/mmm", "property": "Bader charges", "method": {"name": "r²SCAN, with Bader's analysis of the density", "program": "our DFT code", "known_error": "In our tests on over 100 crystals, our DFT code's and VASP's mean charges of an element differed by 0.01 e in the median, and by about 0.3 e at most, in perchlorates, where our DFT code's match a calculation with all the electrons."}, "notes": ["Sites are numbered by element in the order of the structure's list, and are given only where an element's atoms differ by 0.05 e or more.", "A Bader charge is not an oxidation state: in a salt it's usually smaller, and in an alloy it also counts how the atoms share the space.", "Our own script averages the atoms' charges, and gives any maximum of the density on a bond between two like atoms of a non-metal or metalloid to those atoms.", "Electrons between the atoms, as in an electride, count as an atom's unless the density has a maximum there."], "caution": "The crystal's structure or ground state is in some doubt; see the notes after the results.", "structure": {"cell": {"a": 3.834, "c": 8.823}, "sites": [["La", "1a", 0, 0, 0], ["La", "2h", 0.5, 0.5, 0.2994], ["Zn", "1b", 0, 0, 0.5]], "relaxed_in": "r²SCAN", "starting_structure": "a calculated one from the Alexandria database"}, "values": {"mean_charges_e": {"La": 0.43, "Zn": -1.29}, "charges_of_unlike_sites_e": {"La1": 0.04, "La2": 0.63}, "mean_basin_volumes_Å3": {"La": 33.5, "Zn": 29.0}}, "ground_state": {"method": "r²SCAN", "program": "our DFT code", "energy_above_hull_meV_per_atom": 0, "magnetic_order": "antiferromagnetic"}, "notes_on_the_results": {"notes": ["The remaining notes are on the crystal's structure and ground state.", "DFT often gives a metal weak moments that the real one lacks, so this one's may not be real."]}, "run_times": {"this_property": ["Our DFT code, r²SCAN single point with Bader charges (8 atoms, 324 k-points, spin-polarised): 95 s on 4 vCPUs (AMD EPYC)."]}}